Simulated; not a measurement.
{"formula": "ZrSiO4", "space_group": "I4_1/amd", "property": "a dopant's or impurity's charge states, levels and formation energy", "of": {"defect": "Pd on Zr's site"}, "series": ["Guests on Zr's site in ZrSiO4 (I4_1/amd)", "Pd on Zr's site in different crystals"], "results": {"r²SCAN": {"method": {"name": "r²SCAN supercell at one k-point, searched from several starting structures in PBEsol, corrected for its size, and set against HSE06's band edges, with the energies of the states that are stable or nearly so from a larger supercell of 252 atoms", "program": "VASP 6.6.1 for the supercells and the alignment of the band edges, and our DFT code for the host's permittivities, gap in HSE06 and competing phases, with our own scripts for the search, the relaxations and the size correction", "known_error": "As it's run here, against 33 measured levels of 4d and 5d metals on a site (21 in Si or Ge), this method was 0.18 eV off on average, or 14% of the gap (35% at worst), and mostly too high, where guessing mid-gap is 26% off. Any that it didn't find in the gap (5) count as at its edge. That passed our mark. The tests of the method as it's run here weren't blind: the calculation, and our rules for which values count, were refined after results on those cases had been seen, though nothing was fitted to them. Formation energies were checked only for 8 interstitial 3d metals in Si, and were 0.43 eV (16%) from measured ones on average, and mostly too low.", "formation_energies": "They are VASP's, all lowered by 0.10 eV, which is our DFT code's difference from it on single points at a charge of −2, each with its own elements. That is because VASP's PAW files here are lighter."}, "values": {"host_band_gap_in_HSE06_eV": 6.45, "stable_charges": [0, -1, -2, -3], "further_charges_may_be_stable": true, "transition_levels": [{"charges": "0/-1", "above_valence_band_eV": 2.03, "below_conduction_band_eV": 4.42}, {"charges": "-1/-2", "above_valence_band_eV": 3.13, "below_conduction_band_eV": 3.31}, {"charges": "-2/-3", "above_valence_band_eV": 5.02, "below_conduction_band_eV": 1.43}], "formation_energy_with_fermi_level_at_valence_band_top_eV": {"0": 3.98, "-1": 6.01, "-2": 9.15, "-3": 14.17, "-4": 21.0}, "formation_energy_with_fermi_level_in_mid_gap_eV": 2.7, "growth_for_these_energies": {"favours_the_defect": "most", "chemical_potentials_from_elements_at_0_K_eV": {"Pd": -0.08, "Zr": -9.29}, "in_equilibrium_with": ["O₂ gas at 1000 K and 1 bar", "solid PdO from the Materials Project", "solid SiO₂ from the Materials Project"]}, "unpaired_electrons": {"0": 0, "-1": 1, "-2": 2, "-3": 1}, "capture_of_a_carrier": {"charge_before": -1, "captures": "electron", "zero_phonon_line_eV": 3.31, "relaxation_energy_eV": 1.08, "mean_phonon_energy_meV": 83, "huang_rhys_factor": 13.1, "classical_barrier_to_nonradiative_capture_eV": 1.15, "emission_peak_if_radiative_eV": 2.23, "emission_width_at_300_K_eV": 0.73}}, "bader_charges": {"method": "Bader's partition of r²SCAN's density in our DFT code, on VASP's structures and spins, in units of e. They are usually much smaller than formal charges.", "by_the_cell's_charge": {"+2": {"guest": 1.62, "atom_that_it_replaces": 2.77, "nearest_neighbours": [{"element": "O", "count": 6, "mean_charge": -1.23, "in_the_perfect_crystal": -1.52}]}, "+1": {"guest": 1.61, "atom_that_it_replaces": 2.77, "nearest_neighbours": [{"element": "O", "count": 6, "mean_charge": -1.33, "in_the_perfect_crystal": -1.52}]}, "0": {"guest": 1.61, "atom_that_it_replaces": 2.77, "nearest_neighbours": [{"element": "O", "count": 6, "mean_charge": -1.34, "in_the_perfect_crystal": -1.52}]}, "−1": {"guest": 1.44, "atom_that_it_replaces": 2.77, "nearest_neighbours": [{"element": "O", "count": 6, "mean_charge": -1.42, "in_the_perfect_crystal": -1.52}]}, "−2": {"guest": 1.22, "atom_that_it_replaces": 2.77, "nearest_neighbours": [{"element": "O", "count": 6, "mean_charge": -1.49, "in_the_perfect_crystal": -1.52}]}, "−3": {"guest": 0.73, "atom_that_it_replaces": 2.77, "nearest_neighbours": [{"element": "O", "count": 8, "mean_charge": -1.52, "in_the_perfect_crystal": -1.52}]}}}, "second_code": {"method": "Our DFT code repeated the stable states in r²SCAN as single points on VASP's structures and spins, with its own PAW files and its own energies of the elements. It then searched each for a lower electronic state, with the spin free and the atoms held. The structures, the band edges, any change in a larger supercell and any hydrogen-like estimate are taken from the first calculation, so those aren't checked.", "levels_above_valence_band": {"(0/−1)": {"VASP_eV": 2.03, "dft_eV": 2.03, "difference_as_percent_of_the_gap": 0.0}, "(−1/−2)": {"VASP_eV": 3.13, "dft_eV": 3.09, "difference_as_percent_of_the_gap": -0.7}, "(−2/−3)": {"VASP_eV": 5.02, "dft_eV": 5.0, "difference_as_percent_of_the_gap": -0.2}}, "formation_energy_from_the_elements_in_mid_gap": {"VASP_eV": 12.01, "dft_eV": 11.91, "difference_as_percent": -0.9}, "search_by_charge": {"+2": "It found no state more than 0.05 eV lower.", "+1": "It found no state more than 0.05 eV lower.", "0": "It found no state more than 0.05 eV lower.", "−1": "It found no state more than 0.05 eV lower.", "−2": "It found no state more than 0.05 eV lower.", "−3": "It found no state more than 0.05 eV lower."}}, "g0w0": {"method": "Our DFT code ran G₀W₀ from r²SCAN, without spin–orbit coupling, on the host's own cell, with a k-mesh of 3×3×3, and on the defect's closed shells, with the supercell's 96 sites and one k-point. A closed shell's quasiparticle gives the level with the atoms held, and our own code corrects that for the cell's size, taking its charge as a point. VASP's energy of the relaxation that follows is added where an electron leaves, and subtracted where one arrives. A level that takes several electrons at once is the mean of its steps. These levels weren't converged in the cell's size or checked against measurements, and a d or f level can depend strongly on the functional from which G₀W₀ starts.", "host's_gap_eV": 7.19, "levels": {"(0/−1)": {"r²SCAN's_level_as_percent_of_HSE06's_gap": 31, "G₀W₀'s_level_above_its_valence_band_eV": 2.1, "as_percent_of_its_gap": 29, "steps": [{"from_charge": 0, "to_charge": -1, "G₀W₀'s_level_with_the_atoms_held_eV": 3.15, "r²SCAN's_relaxation_energy_eV": 1.03, "change_in_a_larger_supercell_eV": -0.02}]}}}}, "HSE06": {"method": {"name": "HSE06 supercell at one k-point, with the atoms relaxed from where r²SCAN left them after a search in PBEsol, and corrected for its size, with r²SCAN's changes of energy in a larger supercell of 252 atoms", "program": "Our DFT code, after the semilocal runs in VASP 6.6.1, with our own scripts for the search, the relaxations and the size correction", "known_error": "As it's run here, against 33 measured levels of 4d and 5d metals on a site (21 in Si or Ge), this method was 0.12 eV off on average, or 10% of the gap (32% at worst), and mostly too high, where guessing mid-gap is 26% off. Any that it didn't find in the gap (6) count as at its edge. That passed our mark. The tests of the method as it's run here weren't blind: the calculation, and our rules for which values count, were refined after results on those cases had been seen, though nothing was fitted to them."}, "values": {"host_band_gap_eV": 6.46, "stable_charges": null, "transition_levels": [{"charges": "+2/0", "above_valence_band_eV": null, "below_conduction_band_eV": null}, {"charges": "0/-1", "above_valence_band_eV": 1.76, "below_conduction_band_eV": 4.7}, {"charges": "-1/-2", "above_valence_band_eV": 2.84, "below_conduction_band_eV": 3.62}, {"charges": "-2/-3", "above_valence_band_eV": 4.82, "below_conduction_band_eV": 1.64}], "capture_of_a_carrier": {"charge_before": -1, "captures": "electron", "zero_phonon_line_eV": 3.62, "relaxation_energy_eV": 1.29, "mean_phonon_energy_meV": 84, "huang_rhys_factor": 15.3, "classical_barrier_to_nonradiative_capture_eV": 1.06, "emission_peak_if_radiative_eV": 2.33, "emission_width_at_300_K_eV": 0.81}}}, "DD-RSH-CAM": {"method": {"name": "DD-RSH-CAM supercell at one k-point, with the atoms relaxed from where r²SCAN left them after a search in PBEsol, and corrected for its size, with r²SCAN's changes of energy in a larger supercell of 252 atoms", "program": "Our DFT code, after the semilocal runs in VASP 6.6.1, with our own scripts for the search, the relaxations and the size correction", "known_error": "As it's run here, against 31 measured levels of 4d and 5d metals on a site (21 in Si or Ge), this method was 0.17 eV off on average, or 13% of the gap (32% at worst), and mostly too high, where guessing mid-gap is 25% off. Any that it didn't find in the gap (6) count as at its edge. That passed our mark. It gave no value for 2 more. The tests of the method as it's run here weren't blind: the calculation, and our rules for which values count, were refined after results on those cases had been seen, though nothing was fitted to them."}, "values": {"host_band_gap_eV": 8.0, "stable_charges": null, "transition_levels": [{"charges": "+2/0", "above_valence_band_eV": null, "below_conduction_band_eV": null}, {"charges": "0/-1", "above_valence_band_eV": 2.31, "below_conduction_band_eV": 5.69}, {"charges": "-1/-2", "above_valence_band_eV": 3.13, "below_conduction_band_eV": 4.86}, {"charges": "-2/-3", "above_valence_band_eV": 5.92, "below_conduction_band_eV": 2.08}], "capture_of_a_carrier": {"charge_before": -1, "captures": "electron", "zero_phonon_line_eV": 4.86, "relaxation_energy_eV": 1.47, "mean_phonon_energy_meV": 84, "huang_rhys_factor": 17.6, "classical_barrier_to_nonradiative_capture_eV": 1.95, "emission_peak_if_radiative_eV": 3.39, "emission_width_at_300_K_eV": 0.86}}}}, "agreement": "This defect has no settled list of stable charges in HSE06 or DD-RSH-CAM, so the functionals aren't compared on those, or on whether it has donor or acceptor levels. Of the levels that can be compared, (−1/−2) differs most: r²SCAN, HSE06 and DD-RSH-CAM put it 49%, 44% and 39% of the way up their gaps, and differ by 10% of the gap. Levels that aren't settled in HSE06 and DD-RSH-CAM are left out of this comparison, and may differ more. These results aren't independent: the hybrids start from r²SCAN's structures and spins, or from each other's, and try no other charge, and r²SCAN takes HSE06's band edges.", "formation_energy_from_the_elements_in_mid_gap": {"about": "The guest comes from its element at 0 K, and any atom that it replaces returns to its own, so no compound limits their chemical potentials. The Fermi level is in the middle of HSE06's gap, and each method has its own lowest charge there. The elements have r²SCAN's structures and magnetic orders in each method, but for weak moments and moves worth under 0.05 eV, and any change that r²SCAN found in a larger supercell is added in each. Unless it's noted otherwise, the r²SCAN and rev-vdW-DF2 values are VASP's, shifted by our DFT code's difference from it on single points in r²SCAN. The HSE06 value comes from the same code and supercells as its levels, with no dispersion forces. The rev-vdW-DF2 value comes from single points in VASP on r²SCAN's structures and spins, at each charge within 0.5 eV of the lowest in r²SCAN. HSE06's and rev-vdW-DF2's formation energies haven't been checked against measurements. The charge in mid-gap is −2 in r²SCAN, −1 in rev-vdW-DF2.", "r²SCAN": {"program": "VASP, shifted towards our DFT code", "charge": -2, "energy_eV": 11.91}, "HSE06": {"no_value": "It isn't settled in this method."}, "rev-vdW-DF2": {"program": "VASP, shifted towards our DFT code", "charge": -1, "energy_eV": 11.66}, "agreement": {"on_the_sign": "they agree", "spread_eV": 0.25, "spread_as_percent_of_the_mean_size": 2}}, "explaining_quantities": {"about": "These are for the first supercell, and the charges that came out stable, except those whose energy is only an estimate. Each functional relaxes from the last one's structure, and stops once it's predicted to gain under 8 meV more (16 in r²SCAN, after its first step), so distances may be a few hundredths of an Å off its own minimum, or still the last one's. One k-point can split bonds that should be equal, by as much as 6% for a soft centre in a narrow gap, and so a splitting of that size doesn't show a real distortion. A guest's move off its site may be false too. Orbitals are Kohn–Sham ones at the supercell's one k-point, which misses the band edges, and count from that functional's own valence-band top with no correction for the cell's charge, so they aren't transition levels. The nearest atoms needn't all be bonded.", "host_band_edges_on_r²SCAN's_structure_with_the_mean_potentials_aligned": {"r²SCAN": {"valence_band_top_eV": 0.0, "conduction_band_bottom_eV": 5.23}, "HSE06": {"valence_band_top_eV": -0.82, "conduction_band_bottom_eV": 5.63}}, "host_static_permittivity_in_r²SCAN_principal_values": [11.9, 12.6, 12.6], "r²SCAN": {"moments_and_shares": "within VASP's atomic spheres", "nearest_atoms_of_the_replaced_atom_Å": {"O": [2.13, 2.13, 2.13, 2.13, 2.28, 2.28, 2.28, 2.28]}, "by_charge": {"+2": {"is_settled": false, "nearest_atoms_Å": {"O": [1.93, 1.99, 2.02, 2.03, 2.07, 2.13, 2.75], "Si": [2.65]}, "guest_off_its_site_Å": 0.45, "largest_move_of_a_host_atom_Å": 1.0, "the_cell's_moment_μB": 0, "highest_filled_orbital": {"eV": 0.0, "percent_on_the_guest": 0}, "lowest_empty_orbital": {"eV": 1.47, "percent_on_the_guest": 54}}, "+1": {"is_settled": false, "nearest_atoms_Å": {"O": [1.97, 1.97, 2.02, 2.02, 2.18, 2.19, 2.85], "Si": [2.66]}, "guest_off_its_site_Å": 0.44, "largest_move_of_a_host_atom_Å": 0.19, "the_cell's_moment_μB": 1, "moment_on_the_guest_μB": 0.0, "highest_filled_orbital": {"eV": 0.03, "percent_on_the_guest": 2}, "lowest_empty_orbital": {"eV": 0.13, "percent_on_the_guest": 1}}, "0": {"nearest_atoms_Å": {"O": [1.97, 1.97, 2.02, 2.02, 2.19, 2.19, 2.86], "Si": [2.66]}, "guest_off_its_site_Å": 0.45, "largest_move_of_a_host_atom_Å": 0.2, "the_cell's_moment_μB": 0, "highest_filled_orbital": {"eV": 0.17, "percent_on_the_guest": 0}, "lowest_empty_orbital": {"eV": 1.31, "percent_on_the_guest": 53}}, "-1": {"nearest_atoms_Å": {"O": [2.02, 2.02, 2.13, 2.15, 2.2, 2.26, 2.79], "Si": [2.73]}, "guest_off_its_site_Å": 0.36, "largest_move_of_a_host_atom_Å": 0.21, "the_cell's_moment_μB": 1, "moment_on_the_guest_μB": 0.64, "highest_filled_orbital": {"eV": 0.97, "percent_on_the_guest": 51}, "lowest_empty_orbital": {"eV": 2.03, "percent_on_the_guest": 60}}, "-2": {"nearest_atoms_Å": {"O": [2.17, 2.17, 2.22, 2.24, 2.25, 2.29, 2.76, 2.76]}, "guest_off_its_site_Å": 0.3, "largest_move_of_a_host_atom_Å": 0.23, "the_cell's_moment_μB": 2, "moment_on_the_guest_μB": 1.49, "highest_filled_orbital": {"eV": 1.75, "percent_on_the_guest": 61}, "lowest_empty_orbital": {"eV": 3.35, "percent_on_the_guest": 78}}, "-3": {"nearest_atoms_Å": {"O": [2.22, 2.22, 2.23, 2.23, 2.61, 2.61, 2.62, 2.62]}, "guest_off_its_site_Å": 0.01, "largest_move_of_a_host_atom_Å": 0.35, "the_cell's_moment_μB": 1, "moment_on_the_guest_μB": 0.88, "highest_filled_orbital": {"eV": 4.02, "percent_on_the_guest": 87}, "lowest_empty_orbital": {"eV": 5.23, "percent_on_the_guest": 2}}}}, "HSE06": {"moments_and_shares": "Hirshfeld's and Voronoi's, in our DFT code", "nearest_atoms_of_the_replaced_atom_Å": {"O": [2.14, 2.14, 2.14, 2.14, 2.27, 2.27, 2.27, 2.27]}, "by_charge": {"+2": {"is_settled": false, "nearest_atoms_Å": {"O": [1.9, 1.97, 2.0, 2.01, 2.06, 2.13, 2.74], "Si": [2.64]}, "guest_off_its_site_Å": 0.46, "largest_move_of_a_host_atom_Å": 1.05, "the_cell's_moment_μB": 0, "highest_filled_orbital": {"eV": 0.0, "percent_on_the_guest": 0}, "lowest_empty_orbital": {"eV": 2.85, "percent_on_the_guest": 49}}, "0": {"is_settled": false, "nearest_atoms_Å": {"O": [1.93, 1.93, 2.0, 2.0, 2.19, 2.2, 2.88], "Si": [2.65]}, "guest_off_its_site_Å": 0.47, "largest_move_of_a_host_atom_Å": 0.21, "the_cell's_moment_μB": 0, "highest_filled_orbital": {"eV": 0.15, "percent_on_the_guest": 0}, "lowest_empty_orbital": {"eV": 2.69, "percent_on_the_guest": 49}}, "-1": {"is_settled": false, "nearest_atoms_Å": {"O": [2.01, 2.01, 2.1, 2.12, 2.22, 2.29, 2.82], "Si": [2.7]}, "guest_off_its_site_Å": 0.39, "largest_move_of_a_host_atom_Å": 0.22, "the_cell's_moment_μB": 1, "moment_on_the_guest_μB": 0.64, "highest_filled_orbital": {"eV": 0.83, "percent_on_the_guest": 38}, "lowest_empty_orbital": {"eV": 3.46, "percent_on_the_guest": 56}}, "-2": {"is_settled": false, "nearest_atoms_Å": {"O": [2.17, 2.17, 2.19, 2.23, 2.26, 2.31, 2.78], "Si": [2.74]}, "guest_off_its_site_Å": 0.32, "largest_move_of_a_host_atom_Å": 0.23, "the_cell's_moment_μB": 2, "moment_on_the_guest_μB": 1.51, "highest_filled_orbital": {"eV": 1.48, "percent_on_the_guest": 48}, "lowest_empty_orbital": {"eV": 4.87, "percent_on_the_guest": 73}}, "-3": {"is_settled": false, "nearest_atoms_Å": {"O": [2.25, 2.25, 2.25, 2.25, 2.6, 2.6, 2.61, 2.61]}, "guest_off_its_site_Å": 0.01, "largest_move_of_a_host_atom_Å": 0.34, "the_cell's_moment_μB": 1, "moment_on_the_guest_μB": 0.85, "highest_filled_orbital": {"eV": 3.76, "percent_on_the_guest": 80}, "lowest_empty_orbital": {"eV": 6.43, "percent_on_the_guest": 0}}}}, "DD-RSH-CAM": {"moments_and_shares": "Hirshfeld's and Voronoi's, in our DFT code", "nearest_atoms_of_the_replaced_atom_Å": {"O": [2.14, 2.14, 2.14, 2.14, 2.27, 2.27, 2.27, 2.27]}, "by_charge": {"+2": {"is_settled": false, "nearest_atoms_Å": {"O": [1.88, 1.95, 2.0, 2.0, 2.05, 2.13, 2.74], "Si": [2.63]}, "guest_off_its_site_Å": 0.48, "largest_move_of_a_host_atom_Å": 1.1, "the_cell's_moment_μB": 0, "highest_filled_orbital": {"eV": 0.01, "percent_on_the_guest": 0}, "lowest_empty_orbital": {"eV": 4.57, "percent_on_the_guest": 50}}, "0": {"is_settled": false, "nearest_atoms_Å": {"O": [1.91, 1.91, 1.99, 1.99, 2.23, 2.23, 2.9], "Si": [2.63]}, "guest_off_its_site_Å": 0.49, "largest_move_of_a_host_atom_Å": 0.21, "the_cell's_moment_μB": 0, "highest_filled_orbital": {"eV": 0.19, "percent_on_the_guest": 0}, "lowest_empty_orbital": {"eV": 4.2, "percent_on_the_guest": 50}}, "-1": {"is_settled": false, "nearest_atoms_Å": {"O": [2.01, 2.01, 2.08, 2.11, 2.24, 2.33, 2.82], "Si": [2.7]}, "guest_off_its_site_Å": 0.4, "largest_move_of_a_host_atom_Å": 0.22, "the_cell's_moment_μB": 1, "moment_on_the_guest_μB": 0.69, "highest_filled_orbital": {"eV": 0.52, "percent_on_the_guest": 29}, "lowest_empty_orbital": {"eV": 4.91, "percent_on_the_guest": 58}}, "-2": {"is_settled": false, "nearest_atoms_Å": {"O": [2.19, 2.19, 2.19, 2.23, 2.28, 2.34, 2.76], "Si": [2.76]}, "guest_off_its_site_Å": 0.31, "largest_move_of_a_host_atom_Å": 0.23, "the_cell's_moment_μB": 2, "moment_on_the_guest_μB": 1.6, "highest_filled_orbital": {"eV": 0.85, "percent_on_the_guest": 37}, "lowest_empty_orbital": {"eV": 6.93, "percent_on_the_guest": 75}}, "-3": {"is_settled": false, "nearest_atoms_Å": {"O": [2.27, 2.27, 2.27, 2.27, 2.59, 2.59, 2.59, 2.59]}, "guest_off_its_site_Å": 0.0, "largest_move_of_a_host_atom_Å": 0.33, "the_cell's_moment_μB": 1, "moment_on_the_guest_μB": 0.89, "highest_filled_orbital": {"eV": 3.79, "percent_on_the_guest": 81}, "lowest_empty_orbital": {"eV": 7.95, "percent_on_the_guest": 0}}}}}, "structure": {"host": {"relaxed_in": "r²SCAN", "relaxed_by": "our DFT code", "origin_choice": 2, "cell": {"a": 6.623, "c": 5.988}, "sites": [["Zr", "4a", 0, 0.75, 0.125], ["Si", "4b", 0, 0.25, 0.375], ["O", "16h", 0, 0.066, 0.1958]], "starting_structure": "a measured one from the Crystallography Open Database"}, "defect_in_r²SCAN": {"supercell_vectors_Å": [[6.623, -6.623, 5.988], [6.623, 6.623, 5.988], [-6.623, -6.623, 5.988]], "the_16_nearest_atoms_from_the_guest_by_charge_Å": {"+2, not settled": [["O", -1.09, -0.07, 1.6], ["O", 1.36, 0.0, 1.46], ["O", 0.11, -2.02, -0.01], ["O", 0.02, 2.03, -0.03], ["O", -1.9, 0.03, -0.82], ["O", 1.51, 0.38, -1.45], ["Si", 0.19, -0.02, 2.64], ["O", 0.65, 1.08, -2.44], ["O", 0.0, -1.41, -2.56], ["Zr", -3.23, 0.0, 1.07], ["Si", 0.11, -3.26, 1.08], ["Si", 0.09, 3.26, 1.08], ["Si", 0.17, -0.19, -3.51], ["Si", -3.1, -0.01, -1.93], ["Zr", 3.56, 0.0, 1.19], ["Si", 3.21, 0.06, -2.06]], "+1, not settled": [["O", -1.21, 0.0, 1.55], ["O", 1.23, 0.0, 1.55], ["O", 0.0, 2.02, -0.02], ["O", 0.0, -2.02, -0.02], ["O", -2.02, 0.0, -0.82], ["O", 2.02, 0.0, -0.84], ["Si", 0.01, 0.0, 2.66], ["O", 0.0, -1.3, -2.54], ["O", -0.01, 1.3, -2.54], ["Si", 0.0, -3.26, 1.07], ["Si", 0.01, 3.26, 1.07], ["Si", 0.01, 0.0, -3.47], ["Zr", -3.36, 0.0, 1.04], ["Zr", 3.37, 0.0, 1.04], ["Si", -3.22, 0.0, -1.93], ["Si", 3.23, 0.0, -1.94]], "0": [["O", 1.22, 0.0, 1.55], ["O", -1.22, 0.0, 1.55], ["O", 0.0, -2.02, -0.01], ["O", 0.0, 2.02, -0.01], ["O", 2.03, 0.0, -0.83], ["O", -2.03, 0.0, -0.83], ["Si", 0.0, 0.0, 2.66], ["O", 0.0, -1.32, -2.54], ["O", 0.0, 1.32, -2.54], ["Si", 0.0, 0.0, -3.43], ["Si", 0.0, -3.27, 1.06], ["Si", 0.0, 3.27, 1.06], ["Zr", 3.36, 0.0, 1.03], ["Zr", -3.37, 0.0, 1.03], ["Si", 3.22, 0.0, -1.94], ["Si", -3.22, 0.0, -1.94]], "-1": [["O", 0.01, -2.02, 0.05], ["O", 0.01, 2.02, 0.05], ["O", 1.28, 0.0, 1.7], ["O", -1.26, 0.0, 1.74], ["O", -2.08, 0.0, -0.73], ["O", 2.14, 0.0, -0.73], ["Si", 0.02, 0.0, 2.73], ["O", 0.02, -1.32, -2.46], ["O", 0.02, 1.32, -2.47], ["Si", 0.02, 0.0, -3.35], ["Si", 0.02, -3.25, 1.14], ["Si", 0.02, 3.25, 1.14], ["Zr", -3.3, 0.0, 1.13], ["Zr", 3.34, 0.0, 1.11], ["Si", -3.25, 0.0, -1.85], ["Zr", 0.02, -3.25, -1.88]], "-2": [["O", -2.16, 0.01, -0.09], ["O", 2.16, 0.02, -0.09], ["O", 0.0, -1.27, -1.82], ["O", 0.0, -2.13, 0.68], ["O", 0.0, 1.33, -1.81], ["O", 0.0, 2.19, 0.68], ["O", 1.33, 0.03, 2.42], ["O", -1.33, 0.03, 2.42], ["Si", 0.0, 0.03, -2.77], ["Si", 0.0, 0.03, 3.29], ["Zr", 0.0, -3.27, -1.18], ["Zr", 0.0, 3.31, -1.17], ["Si", -3.33, 0.02, -1.2], ["Si", 3.33, 0.03, -1.2], ["Zr", -3.25, 0.02, 1.78], ["Zr", 3.25, 0.03, 1.78]], "-3": [["O", 2.2, 0.0, -0.34], ["O", -2.2, 0.0, -0.34], ["O", 0.0, 2.2, 0.37], ["O", 0.0, -2.2, 0.37], ["O", 0.0, -1.38, -2.22], ["O", 0.0, 1.38, -2.22], ["O", -1.37, 0.0, 2.23], ["O", 1.37, 0.0, 2.23], ["Si", 0.0, 0.0, -3.01], ["Si", 0.0, 0.0, 3.04], ["Zr", 0.0, -3.26, -1.47], ["Zr", 0.0, 3.26, -1.47], ["Zr", 3.25, 0.0, 1.5], ["Zr", -3.25, 0.0, 1.5], ["Si", 3.33, 0.0, -1.47], ["Si", -3.33, 0.0, -1.47]]}}}, "notes": {"on all the methods": ["Charges from +2 to −4 were calculated, in a supercell of 96 atoms whose images lie 11.1 Å apart. There, at one mean-value k-point, away from Γ, VASP relaxed 106 defect structures with PBEsol, and then, with r²SCAN, the best at each charge that the defect held. A relaxation stops, often at its first step in the second functional, once it is predicted to gain under 4 meV more in the first or 8 meV in the second (16 after its first step), and that gain is counted. One that runs out of steps may have up to 50 meV left. The size correction (after Kumagai and Oba) uses a static permittivity of 11.9 to 12.6 by axis. Of the structures in PBEsol, 60 began from random distortions, at charges of +2, +1, 0, −1, −2, −3 and −4, and 14 of these came to no usable end. Where PBEsol left other forms near the best there, the lowest few were relaxed in r²SCAN too. Last, four in PBEsol began from the best structure of a nearby charge. That stage, with its finds carried to nearby charges, lowered the first supercell's own state by 0.08 eV at −2 and 0.07 eV at −4. Since the first supercell's size can decide between close structures, two more of them, at a charge of −2, were relaxed in r²SCAN in a larger one too. No clearly lower state came of that.", "Only the nearest neighbours are listed, so longer bonds may be left out.", "Every value leaves out spin–orbit coupling, which in r²SCAN hardly changes the host's gap.", "The host was relaxed with its symmetry kept. On a coarser k-mesh that both codes took, VASP's gap with the supercell's PAW files differs from our DFT code's in HSE06 by +0.007 eV (+0.1%), and in DD-RSH-CAM by +0.024 eV (+0.3%).", "DD-RSH-CAM's share of exact exchange comes from the electronic permittivity in r²SCAN, and wasn't made self-consistent. Fitted to the screening in the random-phase approximation on r²SCAN's bands, its inverse range is 1.47 Å⁻¹.", "The search can still miss a lower structure. In 91 settled defects of a random sample, twelve further random starting structures at each charge that they held lowered the least energy at some Fermi level by over 0.1 eV in 11, in r²SCAN's first supercell. The median of those falls was 0.4 eV (17% of the gap), and the largest 1.9 eV. Counting unstable charges too, 27 of 424 states fell by over 0.1 eV. This record's values include no such further random structures.", "At a charge of −2 and −4, the stage with random starts replaced the search's earlier state, for a gain of under 0.5 eV. That earlier state may not have gone on to any larger supercell or hybrid, where it could be the lower. ", "To scale any error here, 0.1 eV is 1.6% of this crystal's gap in HSE06. The tests and other runs of ours that the methods' notes cite mostly used earlier builds of the programs."], "on r²SCAN": ["Aligned by the mean electrostatic potential, HSE06's valence-band top lies 0.82 eV below r²SCAN's, and its conduction-band bottom 0.40 eV above r²SCAN's, whose gap is 5.23 eV with the supercell's settings. Unless it is said below, a deep level stays put while those edges move, so its depth changes by that edge's shift.", "With r²SCAN, VASP also relaxed the states that are stable or nearly so in a larger supercell, of 252 atoms whose images lie 14.5 Å apart, and corrected them likewise. That changed their energies by −0.04 eV at +2, −0.05 eV at +1, −0.03 eV at 0, −0.05 eV at −1, +0.06 eV at −2 and +0.09 eV at −3. The results include those changes, while the structures and the relaxation that follows a capture are the first cell's. Any other charge takes the change of the nearest one that was repeated. Counting from the valence-band top, the first cell alone gave (+2/+1) at 0.42 eV; (+1/0) at 0.86 eV; (0/−1) at 2.05 eV; (−1/−2) at 3.03 eV; (−2/−3) at 4.99 eV. Not all of that is settled. A still larger cell might move (−1/−2) by up to as much again, either way.", "It isn't clear whether one of its orbitals shifts with a band edge from r²SCAN to HSE06, which leaves its level (+2/+1) unsettled.", "At a charge of −2, with two unpaired electrons and 76% of the atoms' spin on one Pd, it has 6 O at 2.17 to 2.29 Å, where Zr had 8 O at 2.14 to 2.27 Å (of which 2 O are now 2.76 Å away), and lies 0.3 Å off the site. At a charge of −3, with one unpaired electron and 85% of the atoms' spin on one Pd, it has 8 O at 2.22 to 2.62 Å, where Zr had 8 O at 2.14 to 2.27 Å. At a charge of −1, with one unpaired electron and 63% of the atoms' spin on one Pd, it has 6 O at 2.02 to 2.26 Å, where Zr had 8 O at 2.14 to 2.27 Å (of which 2 O are now 2.80 Å away), and lies 0.4 Å off the site. At a charge of 0, it has 6 O at 1.97 to 2.19 Å, where Zr had 8 O at 2.14 to 2.27 Å (of which 2 O are now 2.86 Å away), and lies 0.5 Å off the site. At a charge of +1, with one unpaired electron and 56% of the atoms' spin on two O, it has 6 O at 1.97 to 2.19 Å, where Zr had 8 O at 2.14 to 2.27 Å (of which 2 O are now 2.85 Å away), and lies 0.4 Å off the site.", "At a charge of −4 it or the atoms near it can rearrange, but the best such structure that was found misses being stable by 0.39 eV where it comes nearest: it has 2 O at 2.01 Å, where Zr had 8 O at 2.14 to 2.27 Å (of which 6 O are now 2.58 to 3.27 Å away), and lies 1.3 Å off the site.", "At a charge of −1 the defect can capture an electron from the conduction-band bottom, which frees 3.31 eV. The atoms then move, by 1.6 amu^½ Å in mass-weighted distance, and give 1.08 eV to phonons, so the emission peaks at 2.23 eV. Of that relaxation, 0.38 eV is the correction for the cell's size, mostly for the ions' polarisation beyond it. The motion and its forces are only those within the cell. By the forces that set off that motion, the phonons' mean energy is 83 meV, and so the Huang–Rhys factor is 13. That makes the band 0.70 eV wide at half its height in the cold, and 0.73 eV at 300 K. The two states' parabolas cross 1.2 eV up, which is the classical barrier to capture without light. Any error in HSE06's gap passes into these energies. Stiff modes rule the phonons' mean energy, so the Huang–Rhys factor is a lower bound. This isn't the light of a transition within Pd's own d or f shells, which wasn't calculated. The electron is taken from its band's edge, though by this method it first traps itself in this crystal, by 0.57 eV, which would lower the zero-phonon line by as much. In our tests of an earlier version of this method in GaN, emission peaks were 0.15 to 0.9 eV too low, or 4 to 26% of its gap.", "At a charge of 0 at least one starting structure didn't settle, or moved atoms too far out for this cell, and is left out. Where Pd has a partly filled d or f shell, its levels are less sure, since r²SCAN misplaces such a shell.", "At a charge of +1, but for the move of the valence-band top to HSE06's, holes are bound hardly more deeply than in the perfect crystal, if at all, and may lie on the host. So that charge isn't counted. Whether a charge more positive than 0 is stable isn't known, since that turns on an energy that this method can't give.", "These numbers aren't settled, and are only for information. With the Fermi level at the valence-band top, the formation energy came out at 2.70 eV at a charge of +2 and 3.10 eV at +1. Counted from the valence-band top, the runs put the level (+2/+1) at 0.41 eV and the level (+1/0) at 0.88 eV.", "O₂ is taken as no richer than at 1000 K and 1 bar, and all else is at 0 K. With the Fermi level less than 1.87 eV below the conduction-band bottom its energy is below zero, so it would form until it had pushed the Fermi level back.", "The size correction reaches 2.5 eV in the first supercell, so the energy at a charge of −3 and −4 is less sure. HSE06 often makes so wide a gap too narrow, by a few tenths of an eV or, in the widest, by over 2 eV, so levels may lie further from one edge or both than is given, and one just inside the true gap may be missed. The edges' error also passes into the formation energies of charged states, and of those with a shallow or localised carrier.", "The chemical potentials rest on energies at 0 K in r²SCAN, by our DFT code, of the elements, the host and any competing phases, each relaxed within its symmetry and searched for lower magnetic states in small cells. Those phases were picked from lists of known and predicted crystals by earlier calculations and learned potentials' estimates, so one may have been missed. Unmeasured cells that seem to be only the host with a little of the guest weren't counted."], "on HSE06": ["Our DFT code then relaxed the perfect cell and eight of the defect's structures in HSE06, on the same lattice. The perfect cell's atoms moved by up to 0.01 Å, which gained 0.01 eV, and the defect's structures were given the same moves beforehand. The valence-band top and the gap of 6.46 eV are HSE06's by our DFT code for the crystal's own cell, whose atoms were relaxed likewise, but on a k-mesh and with its symmetry kept. That widened the gap by 0.01 eV.", "The study in r²SCAN has these doubts. At a charge of +1, but for the move of the valence-band top to HSE06's, holes are bound hardly more deeply than in the perfect crystal, if at all, and may lie on the host. So that charge isn't counted. Whether a charge more positive than 0 is stable isn't known, since that turns on an energy that this method can't give. The hybrid started only from its structures, so a level beside a charge of +1 isn't settled here either.", "At each structure's end our DFT code searched for a lower electronic state, with the net spin free. The atoms were held in that search, so it can miss a state that is lower only once they have moved. For the states that count it found none more than 0.03 eV lower.", "With r²SCAN, VASP also relaxed the states that are stable or nearly so in a larger supercell, of 252 atoms whose images lie 14.5 Å apart, and corrected them likewise. That changed their energies by −0.04 eV at +2, −0.05 eV at +1, −0.03 eV at 0, −0.05 eV at −1, +0.06 eV at −2 and +0.09 eV at −3. HSE06 wasn't run in that cell, and its energies at those charges are given the same changes. A still larger cell might move a level by up to as much again, either way. Any other charge takes the change of the nearest one that was repeated.", "As the Fermi level rises through the gap, the defect's charge seems to go from +2 to 0, then −1, then −2, then −3. (+2/0) isn't settled, and came out 0.82 eV above the valence-band top and 5.64 eV below the conduction-band bottom. It takes more than one electron at once (negative U), and there the charge +1 lies 0.27 eV higher. (0/−1) lies 1.76 eV above the valence-band top and 4.70 eV below the conduction-band bottom. (−1/−2) lies 2.84 eV above the valence-band top and 3.62 eV below the conduction-band bottom. (−2/−3) lies 4.82 eV above the valence-band top and 1.64 eV below the conduction-band bottom.", "Counting from the valence-band top, the study from r²SCAN's energies, in HSE06's gap of 6.45 eV on r²SCAN's structure, has (+2/+1) at 0.41 eV; (+1/0) at 0.88 eV; (0/−1) at 2.03 eV; (−1/−2) at 3.13 eV; (−2/−3) at 5.02 eV. Not all of that study's levels are settled.", "At a charge of −2, with two unpaired electrons and 76% of the atoms' spin on one Pd, it has 6 O at 2.17 to 2.31 Å, where Zr had 8 O at 2.14 to 2.27 Å (of which 2 O are now 2.78 Å away), and lies 0.3 Å off the site. At a charge of −1, with one unpaired electron and 61% of the atoms' spin on one Pd, it has 6 O at 2.01 to 2.29 Å, where Zr had 8 O at 2.14 to 2.27 Å (of which 2 O are now 2.82 Å away), and lies 0.4 Å off the site. At a charge of −3, with one unpaired electron and 84% of the atoms' spin on one Pd, it has 8 O at 2.25 to 2.61 Å, where Zr had 8 O at 2.14 to 2.27 Å. At a charge of 0, it has 6 O at 1.93 to 2.20 Å, where Zr had 8 O at 2.14 to 2.27 Å (of which 2 O are now 2.88 Å away), and lies 0.5 Å off the site. At a charge of +2, it has 6 O at 1.90 to 2.13 Å, where Zr had 8 O at 2.14 to 2.27 Å (of which 2 O are now 2.74 to 2.96 Å away), and lies 0.5 Å off the site, and one O atom has moved 1.0 Å off its site, and two O have formed a bond of 1.44 Å.", "At a charge of −4 it can rearrange, but the best such structure that was found misses being stable by 0.56 eV where it comes nearest: it has 2 O at 2.00 Å, where Zr had 8 O at 2.14 to 2.27 Å (of which 6 O are now 2.59 to 3.30 Å away), and lies 1.3 Å off the site.", "The defect's own relaxation in HSE06 gained 0.07 eV at +2, 0.07 eV at +1, 0.03 eV at 0, 0.02 eV at −1, 0.01 eV at −2, 0.02 eV at −3 and 0.03 eV at −4.", "At a charge of −1 the defect can capture an electron from the conduction-band bottom, which frees 3.62 eV. The atoms then move, by 1.8 amu^½ Å in mass-weighted distance, and give 1.29 eV to phonons, so the emission peaks at 2.33 eV. Of that relaxation, 0.40 eV is the correction for the cell's size, mostly for the ions' polarisation beyond it. The motion and its forces are only those within the cell. By the forces that set off that motion, the phonons' mean energy is 84 meV, and so the Huang–Rhys factor is 15. That makes the band 0.78 eV wide at half its height in the cold, and 0.81 eV at 300 K. The two states' parabolas cross 1.1 eV up, which is the classical barrier to capture without light. Any error in HSE06's gap passes into these energies. Stiff modes rule the phonons' mean energy, so the Huang–Rhys factor is a lower bound. This isn't the light of a transition within Pd's own d or f shells, which wasn't calculated. This hybrid's light, as it's calculated here, wasn't checked against measurement.", "At a charge of 0 at least one starting structure didn't settle, or moved atoms too far out for this cell, and is left out. Where Pd has a partly filled d or f shell, its levels are less sure, since its starting structures and spins come from semilocal functionals, and a hybrid too can misplace such a shell.", "HSE06 often makes so wide a gap too narrow, by a few tenths of an eV or, in the widest, by over 2 eV, so levels may lie further from one edge or both than is given, and one just inside the true gap may be missed.", "At a charge of +2, some of the holes are in a bond between the host's own O atoms. In HSE06 the lowest such bond that we found in the perfect crystal, calculated likewise, has its own level (+2/0) 0.01 eV below the valence-band top."], "on DD-RSH-CAM": ["Our DFT code then relaxed the perfect cell and eight of the defect's structures in DD-RSH-CAM, on the same lattice. The perfect cell's atoms moved by up to 0.01 Å, which gained 0.12 eV, and the defect's structures were given the same moves beforehand. The valence-band top and the gap of 8.00 eV are DD-RSH-CAM's by our DFT code for the crystal's own cell, whose atoms were relaxed likewise, but on a k-mesh and with its symmetry kept. That narrowed the gap by 0.01 eV. DD-RSH-CAM's share of exact exchange falls from 100% at short range to 26% at long range, which is the inverse of the crystal's electronic permittivity, and is half way between at 0.3 Å. Where a band edge is made of d levels whose shell isn't full, DD-RSH-CAM's gap can be far too wide: by 1 to 3 eV in the monoxides from MnO to NiO (Liu et al., 2020, J. Phys.: Condens. Matter 32, 015502). In our tests it is 0.7 eV too wide in TiO₂, whose shell is empty, and in LiCoO₂, whose cobalt has no moment, it is 6.5 eV where HSE06 gives 4.2.", "The study in r²SCAN has these doubts. At a charge of +1, but for the move of the valence-band top to HSE06's, holes are bound hardly more deeply than in the perfect crystal, if at all, and may lie on the host. So that charge isn't counted. Whether a charge more positive than 0 is stable isn't known, since that turns on an energy that this method can't give. The hybrid started only from its structures, so a level beside a charge of +1 isn't settled here either.", "At each structure's end our DFT code searched for a lower electronic state, with the net spin free. The atoms were held in that search, so it can miss a state that is lower only once they have moved. For the states that count it found none more than 0.03 eV lower.", "With r²SCAN, VASP also relaxed the states that are stable or nearly so in a larger supercell, of 252 atoms whose images lie 14.5 Å apart, and corrected them likewise. That changed their energies by −0.04 eV at +2, −0.05 eV at +1, −0.03 eV at 0, −0.05 eV at −1, +0.06 eV at −2 and +0.09 eV at −3. DD-RSH-CAM wasn't run in that cell, and its energies at those charges are given the same changes. A still larger cell might move a level by up to as much again, either way. Any other charge takes the change of the nearest one that was repeated.", "As the Fermi level rises through the gap, the defect's charge seems to go from +2 to 0, then −1, then −2, then −3. (+2/0) isn't settled, and came out 1.89 eV above the valence-band top and 6.11 eV below the conduction-band bottom. It takes more than one electron at once, but there the charge +1 lies 0.08 eV higher, so near that a negative U isn't shown. (0/−1) lies 2.31 eV above the valence-band top and 5.69 eV below the conduction-band bottom. (−1/−2) lies 3.13 eV above the valence-band top and 4.86 eV below the conduction-band bottom. (−2/−3) lies 5.92 eV above the valence-band top and 2.08 eV below the conduction-band bottom.", "Counting from the valence-band top, the study from r²SCAN's energies, in HSE06's gap of 6.4 eV, has (+2/+1) at 0.41 eV; (+1/0) at 0.88 eV; (0/−1) at 2.03 eV; (−1/−2) at 3.13 eV; (−2/−3) at 5.02 eV. That puts (+2/+1) 6.04 eV, (+1/0) 5.57 eV, (0/−1) 4.42 eV, (−1/−2) 3.31 eV and (−2/−3) 1.43 eV below HSE06's conduction-band bottom. Not all of that study's levels are settled.", "At a charge of −2, with two unpaired electrons and 80% of the atoms' spin on one Pd, it has 6 O at 2.19 to 2.34 Å, where Zr had 8 O at 2.15 to 2.26 Å (of which 2 O are now 2.76 Å away), and lies 0.3 Å off the site. At a charge of −1, with one unpaired electron and 64% of the atoms' spin on one Pd, it has 6 O at 2.01 to 2.33 Å, where Zr had 8 O at 2.15 to 2.26 Å (of which 2 O are now 2.82 Å away), and lies 0.4 Å off the site. At a charge of −3, with one unpaired electron and 87% of the atoms' spin on one Pd, it has 8 O at 2.27 to 2.59 Å, where Zr had 8 O at 2.15 to 2.26 Å. At a charge of 0, it has 6 O at 1.91 to 2.23 Å, where Zr had 8 O at 2.15 to 2.26 Å (of which 2 O are now 2.90 Å away), and lies 0.5 Å off the site. At a charge of +2, it has 6 O at 1.88 to 2.13 Å, where Zr had 8 O at 2.15 to 2.26 Å (of which 2 O are now 2.74 to 3.01 Å away), and lies 0.5 Å off the site, and one O atom has moved 1.1 Å off its site, and two O have formed a bond of 1.41 Å.", "At a charge of −4 it can rearrange, but the best such structure that was found misses being stable by 0.49 eV where it comes nearest: it has 2 O at 2.01 Å, where Zr had 8 O at 2.15 to 2.26 Å (of which 6 O are now 2.58 to 3.30 Å away), and lies 1.3 Å off the site.", "The defect's own relaxation in DD-RSH-CAM gained 0.23 eV at +2, 0.52 eV at +1, 0.11 eV at 0, 0.06 eV at −1, 0.03 eV at −2, 0.06 eV at −3 and 0.14 eV at −4.", "At a charge of −1 the defect can capture an electron from the conduction-band bottom, which frees 4.86 eV. The atoms then move, by 2.0 amu^½ Å in mass-weighted distance, and give 1.47 eV to phonons, so the emission peaks at 3.39 eV. Of that relaxation, 0.44 eV is the correction for the cell's size, mostly for the ions' polarisation beyond it. The motion and its forces are only those within the cell. By the forces that set off that motion, the phonons' mean energy is 84 meV, and so the Huang–Rhys factor is 18. That makes the band 0.83 eV wide at half its height in the cold, and 0.86 eV at 300 K. The two states' parabolas cross 1.9 eV up, which is the classical barrier to capture without light. Any error in DD-RSH-CAM's gap passes into these energies. Stiff modes rule the phonons' mean energy, so the Huang–Rhys factor is a lower bound. This isn't the light of a transition within Pd's own d or f shells, which wasn't calculated. This hybrid's light, as it's calculated here, wasn't checked against measurement.", "At a charge of 0 at least one starting structure didn't settle, or moved atoms too far out for this cell, and is left out. Where Pd has a partly filled d or f shell, its levels are less sure, since its starting structures and spins come from semilocal functionals, and a hybrid too can misplace such a shell.", "At a charge of +2, some of the holes are in a bond between the host's own O atoms. In DD-RSH-CAM the lowest such bond that we found in the perfect crystal, calculated likewise, has its own level (+2/0) 1.01 eV above the valence-band top."]}, "run_times": ["HSE06 single point, with a search for lower states, in our DFT code, 2 runs (96 atoms): 385 to 575 s each on 8 vCPUs (AMD EPYC).", "HSE06 relaxation, with a search for lower states, in our DFT code, 10 runs (96 atoms): 219 to 2,579 s each on 8 vCPUs (AMD EPYC, Intel Xeon).", "HSE06 band edges of the host in our DFT code (12 atoms): 14 s on 16 vCPUs (AMD EPYC).", "HSE06 relaxation of the host's own cell in our DFT code (12 atoms): 37 s on 8 vCPUs (Intel Xeon).", "HSE06 band edges of the host in our DFT code (12 atoms): 145 s on 8 vCPUs (Intel Xeon).", "DD-RSH-CAM single point, with a search for lower states, in our DFT code, 2 runs (96 atoms): 680 to 848 s each on 8 vCPUs (AMD EPYC).", "DD-RSH-CAM relaxation, with a search for lower states, in our DFT code, 10 runs (96 atoms): 500 to 5,778 s each on 8 vCPUs (AMD EPYC, Intel Xeon).", "DD-RSH-CAM band edges of the host in our DFT code (12 atoms): 18 s on 16 vCPUs (AMD EPYC).", "DD-RSH-CAM relaxation of the host's own cell in our DFT code (12 atoms): 68 s on 8 vCPUs (AMD EPYC).", "DD-RSH-CAM band edges of the host in our DFT code (12 atoms): 216 s on 8 vCPUs (Intel Xeon).", "HSE06 single point of a reference in our DFT code, 2 runs (1 to 2 atoms): 21 to 41 s each on 8 vCPUs (AMD EPYC).", "r²SCAN single point, with a search for lower states, in our DFT code, 7 runs (96 atoms): 43 to 338 s each on 8 vCPUs (AMD EPYC, Intel Xeon).", "r²SCAN single point of a reference in our DFT code, 2 runs (1 to 2 atoms): 3 to 8 s each on 8 vCPUs (AMD EPYC).", "G₀W₀ of the host in our DFT code (12 atoms): 8 s on 16 vCPUs (AMD EPYC).", "G₀W₀ of a doped supercell in our DFT code (96 atoms): 109 s on 16 vCPUs (AMD EPYC)."]}